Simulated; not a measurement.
{"formula": "YScO3", "space_group": "P6_3cm", "property": "point defect", "of": {"defect": "Y vacancy", "site": ["Y", "4b", "1/3", "2/3", 0.0382]}, "method": {"name": "r²SCAN supercell at one k-point, searched from several starting structures in PBEsol, corrected for its size, and set against HSE06's band edges", "program": "VASP 6.6.1, with our DFT code for the band edges and the permittivity, and pydefect 0.10.1 for the correction", "known_error": "This sort of defect wasn't checked systematically, but donors' levels deeper than 0.1 eV were 0.4 eV from measured ones on average, and anion vacancies' 0.6 eV, and localised holes were up to 0.8 eV too deep; formation energies were 0.5 eV off for Schottky and Frenkel pairs, nearly all in halides, and a like calculation of neutral oxygen vacancies was 0.8 eV off."}, "notes": ["At a charge of −1 or above, the vacancy's holes can bond the anions around it in many ways. So further starting structures brought those anions together, or moved one towards the empty site. The most promising new structures, if any, were also relaxed in r²SCAN, and count where it finds them clearly lower. A still lower one isn't ruled out.", "The remaining notes are on the crystal's structure and ground state.", "The gap in r²SCAN is typically 20 to 30% too narrow, by our tests."], "caution": "Some of these results are doubtful; see the notes after them.", "structure": {"cell": {"a": 6.168, "c": 12.178}, "sites": [["Y", "2a", 0, 0, 0], ["Y", "4b", "1/3", "2/3", 0.0382], ["Sc", "6c", 0.3337, 0, 0.2726], ["O", "2a", 0, 0, 0.2979], ["O", "4b", "1/3", "2/3", 0.2532], ["O", "6c", 0.3081, 0, 0.105], ["O", "6c", 0.3588, 0, 0.4392]], "relaxed_in": "r²SCAN", "starting_structure": "a calculated one from the Materials Project"}, "values": {"host_band_gap_eV": 4.88, "stable_charges": [3, 2, 1, -2, -3], "transition_levels": [{"charges": "+3/+2", "above_valence_band_eV": 0.3, "below_conduction_band_eV": 4.57}, {"charges": "+2/+1", "above_valence_band_eV": 0.77, "below_conduction_band_eV": 4.11}, {"charges": "+1/-2", "above_valence_band_eV": null, "below_conduction_band_eV": null}, {"charges": "-2/-3", "above_valence_band_eV": 1.76, "below_conduction_band_eV": 3.12, "kind": "hole localised at the defect"}], "formation_energy_with_fermi_level_at_valence_band_top_eV": {"+3": 4.2, "+2": 4.5, "+1": 5.27, "0": 6.78, "-1": 8.54, "-2": 9.29, "-3": 11.05}, "formation_energy_with_fermi_level_in_mid_gap_eV": 3.74, "growth_for_these_energies": {"favours_the_defect": "most", "chemical_potentials_from_elements_at_0_K_eV": {"Y": -8.04}, "in_equilibrium_with": ["the phases into which the crystal would decompose, in its place", "O₂ gas at 1000 K and 1 bar", "solid Sc₂O₃ from the Materials Project", "solid Y₃ScO₆ (structure by analogy)"]}, "opposite_growth": {"chemical_potentials_from_elements_at_0_K_eV": {"Y": -0.05}, "in_equilibrium_with": ["the phases into which the crystal would decompose, in its place", "elemental Sc", "solid Sc₂O₃ from the Materials Project", "solid Y₃ScO₆ (structure by analogy)"], "adds_to_formation_energy_eV": 7.99}, "unpaired_electrons": {"+3": 0, "+2": 1, "+1": 0, "-2": 1, "-3": 0}, "capture_of_a_carrier": {"charge_before": -2, "captures": "electron", "zero_phonon_line_eV": 3.12, "relaxation_energy_eV": 1.21, "mean_phonon_energy_meV": 54, "huang_rhys_factor": 22.3, "classical_barrier_to_nonradiative_capture_eV": 0.76, "emission_peak_if_radiative_eV": 1.91, "emission_width_at_300_K_eV": 0.68}}, "ground_state": {"method": "r²SCAN", "program": "our DFT code", "energy_above_hull_meV_per_atom": 24, "magnetic_order": "none"}, "notes_on_the_results": {"notes": ["Charges from +3 to −3 were calculated, in a supercell of 90 atoms whose images lie 10.7 Å apart. There, at one mean-value k-point, away from Γ, VASP relaxed 56 defect structures with PBEsol, and then, with r²SCAN, the best at each charge that the defect held. A relaxation stops, often at its first step in the second functional, once it is predicted to gain under 4 meV more in the first or 8 meV in the second, and that gain is counted. One that runs out of steps may have up to 50 meV left. The size correction (after Kumagai and Oba) uses a static permittivity of 13.2 to 19.0 by axis. Of two sites it is on the one that is lowest at a charge of −3, by 0.15 eV in PBEsol. Its other charges were started only there, and on another site its levels may differ.", "Aligned by the mean electrostatic potential, HSE06's valence-band top lies 0.72 eV below r²SCAN's, and its conduction-band bottom 0.50 eV above r²SCAN's, whose gap is 3.66 eV with the supercell's settings. Unless it is said below, a deep level stays put while those edges move, so its depth changes by that edge's shift.", "The level (+1/−2) isn't settled, since if the localised hole comes out too deep, it comes out too near the valence band. The crossing (+1/−3) doesn't depend on that, and lies 1.45 eV above the valence-band top. At the level (−2/−3) the hole is localised on a single O (one with 1 Sc and 2 Y neighbours). Its energy is taken from the orbital that it empties, in the distorted cell with that orbital filled, since r²SCAN would spread it out, and moves with the valence-band top from r²SCAN to HSE06.", "At a charge of −3, its 7 nearest O (at first 2.29 to 2.62 Å away) move about 0.25 Å outwards. At a charge of +1, one O atom nearby moves 2.0 Å, into the empty site, and then has 2 O at 1.48 Å. At a charge of +2, with one unpaired electron and 64% of the atoms' spin on three O, one O atom nearby moves 2.0 Å, into the empty site, and then has 2 O at 1.41 Å. At a charge of +3, one O atom nearby moves 2.2 Å, into the empty site, and then has 2 O at 1.40 to 1.46 Å, while one other O atom moves 1.4 Å towards the site, and 4 atoms have between them formed 3 O–O bonds of 1.40 to 1.48 Å. At a charge of −2 the defect has the localised hole. 78% of its orbital is on one O. The O's bond to Sc, of 1.96 Å, lengthens by 0.18 Å, and its 2 bonds to Y, of 2.20 Å, lengthen by between 0.12 and 0.15 Å.", "At a charge of −1 it or the atoms near it can rearrange, but the best such structure that was found misses being stable by 0.60 eV where it comes nearest: one O atom nearby moves 2.3 Å, and then has 1 O at 1.50 Å.", "These energies put the crystal 24 meV per atom above its competing phases of other formulas, which is within the functional's error, so it is taken as level with them, which narrows the chemical potentials' range or fixes them.", "At a charge of −2 the defect can capture an electron from the conduction-band bottom, which frees 3.12 eV. The atoms then move, by 2.3 amu^½ Å in mass-weighted distance, and give 1.21 eV to phonons, so the emission peaks at 1.91 eV. Of that relaxation, 0.33 eV is the correction for the cell's size, mostly for the ions' polarisation beyond it. The motion and its forces are only those within the cell. By the forces that set off that motion, the phonons' mean energy is 54 meV, and so the Huang–Rhys factor is 22. That makes the band 0.60 eV wide at half its height in the cold, and 0.68 eV at 300 K. The two states' parabolas cross 0.76 eV up, which is the classical barrier to capture without light. Any error in HSE06's gap passes into these energies. Stiff modes rule the phonons' mean energy, so the Huang–Rhys factor is a lower bound. The electron is taken from its band's edge, though by this method it first traps itself in this crystal, by perhaps 0.29 eV, which would lower the zero-phonon line by as much. In our tests in GaN, this method's emission peaks were 0.15 to 0.9 eV too low.", "By this method a hole also traps itself in the perfect crystal, by 0.38 eV, so no more than the rest of its depth binds it to the defect.", "These numbers aren't settled, and are only for information. Counted from the valence-band top, the runs put the level (+1/−2) at 1.34 eV.", "O₂ is taken as no richer than at 1000 K and 1 bar, and all else is at 0 K. With the Fermi level less than 1.19 eV below the conduction-band bottom its energy is below zero, so it would form until it had pushed the Fermi level back.", "The size correction reaches 1.6 eV, so the energy at a charge of −3 is less sure. The level (+3/+2) lies inside r²SCAN's own valence band, and would leave the gap if it moved with that edge to HSE06's. By this method, the last hole at a charge of +3 is bound hardly more deeply, if at all, than one that traps itself in the perfect crystal, which gains 0.38 eV with its self-interaction avoided. So it may belong or pass to the host, and that charge may not be stable. Only the nearest neighbours are listed, so longer bonds may be left out. HSE06 often makes so wide a gap too narrow, by a few tenths of an eV or, in the widest, by over 2 eV, so levels may lie further from one edge or both than is given, and one just inside the true gap may be missed. The edges' error also passes into the formation energies of charged states, and of those with a shallow or localised carrier.", "The remaining notes are on the crystal's structure and ground state.", "Another structure of this formula, one from the Materials Project in space group Pnma, lies 9 meV per atom below the crystal."]}, "run_times": {"this_property": ["Our DFT code, r²SCAN single point (30 atoms, 32 k-points): 16 s on 4 vCPUs (AMD EPYC).", "Our DFT code, HSE06 single point with band energies (30 atoms, 18 k-points, bands at 1 k-point): 80 s on 16 vCPUs (AMD EPYC).", "Our DFT code, r²SCAN single point with band energies (30 atoms, 75 k-points, bands at 4 k-points): 20 s on 4 vCPUs (AMD EPYC).", "Our DFT code, r²SCAN DFPT Γ-point phonons, permittivity and Born charges with their ground state (30 atoms, 32 k-points, further k-points of its own for the field's response): 98 s on 16 vCPUs (AMD EPYC).", "pydefect, finite-size charge corrections, 72 runs: 2 to 4 s each on 4 vCPUs, summing to 2.8 min.", "Its runs, timed or not, include those on the perfect crystal, and any on an element, but not those behind its hull of competing phases."]}}